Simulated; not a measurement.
{"title": "HF turning OH into H₂O, with a second HF as the proton's relay, on GaAs(110), with one OH on each top Ga and one H on each top As", "sort": "an anion's removal by an acid", "process": "chemical etching, by neutral molecules or atoms in a vacuum, with no ions, light or solvent", "equation": "*Ga + *OH + HF(g) + HF(g) → *Ga–F + HF(g) + H₂O(g)", "notation": "A star marks an atom that is bound to the rest of the solid, a dot a dangling bond, and (g) one molecule or atom in the gas.", "surface": "GaAs(110), with one OH on each top Ga and one H on each top As.", "molecules": ["HF, hydrogen fluoride"], "series": [{"series": "A molecule parts over two of the surface's atoms (the etchant: HF; the surface: GaAs(110), with one OH on each top Ga and one H on each top As; the atoms to which its halves are drawn: Ga and OH)", "what_changes": "the proton's relay", "here": "HF"}, {"series": "A molecule parts over two of the surface's atoms (the etchant: HF; the proton's relay: HF; the atoms to which its halves are drawn: a cation and OH)", "what_changes": "the surface and its site", "here": "GaAs(110), with one OH on each top Ga and one H on each top As; Ga and OH"}], "method": {"slab": "The slab was cut from the bulk crystal, with 5 atomic layers and the same ending on its back. That and the lowest 2 atomic layers are held. The best arrangements from annealing with the learned potential PET-MAD-S were at most 0.01 eV lower in DFT. For this record DFT relaxed all but the 42 held atoms of the slab's 96 (Ga₃₀As₃₀H₂₄O₁₂), in a periodic cell of 11.98 by 11.30 Å at 90° (1.35 nm²) that is 27.5 Å high.", "dft": "Plane-wave PAW DFT, with a cutoff of 570 eV (around which the plane waves fade out), a 2×2 mesh of k-points shifted from Γ by 0.5 and 0.5 of a step, Gaussian smearing of 0.01 eV and a dipole correction. Each gas is one molecule in a box, at the same cutoff. Structures were converged on r²SCAN+rVV10's own forces, to 0.03 eV/Å unless a doubt says otherwise, by our optimiser, in which a learned potential only chooses the next point. Each energy is then a single point with a search for lower electronic states, magnetic ones included. The values in HSE06-D3(BJ), rev-vdW-DF2, RPBE and ωB97M-V are such single points on r²SCAN+rVV10's structures, and not those methods' own minima or saddles. RPBE has no dispersion term, so can put a state that dispersion binds, as it does a large adsorbed molecule, far too high.", "search": "Paths were searched with the potential PET-MAD (PET-MAD-S 1.6, learned from r²SCAN without spin), with D3(BJ) added. From 1 choice of reacting atoms it relaxed 174 poses with the bonds half made, tried to climb from 24 of them to saddles, and drove the bonds from 16 other starts, and found 40 paths, repeats included. 3 of the lowest paths were then tried in DFT. The record gives one that runs downhill from the gas if there is one, and otherwise the lowest, preferring those without side reactions. Each saddle has a negative curvature in DFT, and was followed down on both sides. A lower path, or another reaction altogether, may exist. Any barrier between the gas and the path's start wasn't searched for in DFT. Beside those counts, a second search from 38 new starts, with another learned potential, offered DFT two further paths. The path that is given came from it. The lowest product was also sought by a second search, from new starts. DFT also relaxed an adsorbed form that an earlier search had met on this surface, for this step or another. That gave the adsorbed complex, in which one gas lies 5.6 Å from the nearest of the surface's reacting atoms.", "zero_point_terms": "They are harmonic, from the vibrations of 12 atoms at and around the reacting bonds, with all the others held.", "warnings": "The optimiser's points go through the program's interface for dynamics, which can warn of a trajectory's energy whenever the search jumps to an unrelated structure. A real change of electronic state at a given structure shows against its single point, and is then listed as a doubt."}, "known_errors": ["This sort of step hasn't been checked against measurements. Where 17 saddles from the same search were set against experiments, mostly for small molecules on silicon and metals, r²SCAN+rVV10's energy from the gas was off by 0.38 eV on average (70% of their mean size), and too low in 16.", "In a random 44 steps with a whole barrier, a harder search from another seed moved that by a mean 0.04 eV (3%), and lowered no highest saddle by over 0.05 eV, but in two it found only a barrier 0.3 or 0.5 eV (5 or 48%) higher. Of eight with a partial or stray path, it lowered one by 1.05 eV (75% of those barriers' mean). Of 11 with no barrier, it gave a saddle in one. ", "Energies are electronic ones, extrapolated to no smearing, with no zero-point, thermal or entropy terms and no spin–orbit coupling. They hold for this slab and coverage, and the slab's size wasn't varied for this case."], "reacting_bonds": {"mechanism_searched": "The molecule's F goes to Ga. Its H goes to OH, which leaves as H₂O. The proton goes by way of a second HF, which takes it and gives up one of its own.", "site_and_mechanism": "over two bonded atoms", "bonds_to_form": ["Ga49–F97", "F99–H98", "O61–H100"], "bonds_to_break": ["F97–H98", "F99–H100"], "bonds_free_to_break_or_stay": ["O61–Ga49"]}, "outcome": "One saddle was found on the path. The step's largest rise is from the adsorbed complex to the products apart.", "values": [{"quantity": "barrier", "definition": "The energy of the saddle less that of the adsorbed complex. The path itself starts 0.38 eV above the latter, and no barrier between those two was calculated.", "eV": {"r²SCAN+rVV10": 0.47, "HSE06-D3(BJ)": 0.57, "rev-vdW-DF2": 0.49, "RPBE": 0.63, "ωB97M-V": 0.5}, "agreement": "The slab's 4 methods with dispersion span 0.10 eV, or 21% of r²SCAN+rVV10's value.", "zero_point_term_to_add_eV": {"r²SCAN+rVV10": -0.01}}, {"quantity": "saddle's energy from the gas", "definition": "The energy of the saddle less that of the reactants apart. It's negative where the saddle lies below the gas's level.", "eV": {"r²SCAN+rVV10": -1.39, "HSE06-D3(BJ)": -1.18, "rev-vdW-DF2": -1.25, "RPBE": -0.42, "ωB97M-V": -1.15}, "agreement": "The slab's 4 methods with dispersion agree on the sign, and span 0.24 eV, or 17% of r²SCAN+rVV10's value. RPBE, without dispersion, has the same sign as r²SCAN+rVV10.", "zero_point_term_to_add_eV": {"r²SCAN+rVV10": 0.14}}, {"quantity": "reverse barrier", "definition": "The energy of the saddle less that of the path's end.", "eV": {"r²SCAN+rVV10": 0.28, "HSE06-D3(BJ)": 0.23, "rev-vdW-DF2": 0.19, "RPBE": 0.18, "ωB97M-V": 0.31}, "agreement": "The slab's 4 methods with dispersion span 0.12 eV, or 43% of r²SCAN+rVV10's value.", "zero_point_term_to_add_eV": {"r²SCAN+rVV10": -0.07}}, {"quantity": "largest rise", "definition": "Each method's own largest rise from one state to a later one, between the reactants and the products, among the states that it calculated. In r²SCAN+rVV10 it's from the adsorbed complex to the products apart.", "eV": {"r²SCAN+rVV10": 1.46, "HSE06-D3(BJ)": 1.41, "rev-vdW-DF2": 1.36, "RPBE": 0.63, "ωB97M-V": 1.28}, "agreement": "The slab's 4 methods with dispersion span 0.18 eV, or 12% of r²SCAN+rVV10's value.", "zero_point_term_to_add_eV": {"r²SCAN+rVV10": -0.13}}, {"quantity": "adsorption energy", "definition": "The energy of the adsorbed complex less that of the reactants apart. It's negative where the gas binds, before it reacts. Only places near the reacting sites were searched.", "eV": {"r²SCAN+rVV10": -1.86, "HSE06-D3(BJ)": -1.76, "rev-vdW-DF2": -1.74, "RPBE": -1.05, "ωB97M-V": -1.65}, "agreement": "The slab's 4 methods with dispersion agree on the sign, and span 0.21 eV, or 11% of r²SCAN+rVV10's value. RPBE, without dispersion, has the same sign as r²SCAN+rVV10.", "zero_point_term_to_add_eV": {"r²SCAN+rVV10": 0.15}}, {"quantity": "reaction energy", "definition": "The energy of the products apart less that of the reactants apart. It's negative where the step releases energy. The surface after was relaxed from this path's end, and may not be in its lowest form.", "eV": {"r²SCAN+rVV10": -0.4, "HSE06-D3(BJ)": -0.35, "rev-vdW-DF2": -0.38, "RPBE": -0.45, "ωB97M-V": -0.38}, "agreement": "The slab's 4 methods with dispersion agree on the sign, and span 0.05 eV, or 13% of r²SCAN+rVV10's value. RPBE, without dispersion, has the same sign as r²SCAN+rVV10.", "zero_point_term_to_add_eV": {"r²SCAN+rVV10": 0.02}}, {"quantity": "reaction energy before anything leaves", "definition": "The energy of the path's end less that of the reactants apart.", "eV": {"r²SCAN+rVV10": -1.67, "HSE06-D3(BJ)": -1.42, "rev-vdW-DF2": -1.44, "RPBE": -0.6, "ωB97M-V": -1.46}, "agreement": "The slab's 4 methods with dispersion agree on the sign, and span 0.25 eV, or 15% of r²SCAN+rVV10's value. RPBE, without dispersion, has the same sign as r²SCAN+rVV10.", "zero_point_term_to_add_eV": {"r²SCAN+rVV10": 0.21}}, {"quantity": "desorption energy of what leaves", "definition": "The energy of the products apart less that of the path's end. It includes the surface's relaxation afterwards, and no barrier to it was searched for.", "eV": {"r²SCAN+rVV10": 1.27, "HSE06-D3(BJ)": 1.07, "rev-vdW-DF2": 1.06, "RPBE": 0.16, "ωB97M-V": 1.08}, "agreement": "The slab's 4 methods with dispersion agree on the sign, and span 0.21 eV, or 17% of r²SCAN+rVV10's value. RPBE, without dispersion, has the same sign as r²SCAN+rVV10.", "zero_point_term_to_add_eV": {"r²SCAN+rVV10": -0.19}}], "rate_constants": {"about": "log₁₀ of rates in s⁻¹ over one saddle at one site, by harmonic transition-state theory. Each takes its method's energies, and r²SCAN+rVV10's quantum vibrations of the atoms that the zero-point terms cover, with those under 50 cm⁻¹ raised to that. The spread is that of the methods with dispersion. It isn't the whole error, since tunnelling, other paths, anharmonic motion and the other atoms' entropy are left out. None is given where a barrier is too low for the theory, or from a molecule that the method binds by under 3kT. They haven't been checked against measurements, and aren't rates of growth or etching.", "tables": [{"of": "From the adsorbed complex over the saddle. The molecule can desorb instead, so this doesn't rank gases by how readily they react. The products lie above this saddle, so the whole step can be far slower.", "rates": [{"celsius": 25, "log10_per_second": {"r²SCAN+rVV10": 4.5, "HSE06-D3(BJ)": 2.7, "rev-vdW-DF2": 4.1, "RPBE": 1.7, "ωB97M-V": 3.8}, "spread_in_decades": 1.8}, {"celsius": 250, "log10_per_second": {"r²SCAN+rVV10": 7.7, "HSE06-D3(BJ)": 6.7, "rev-vdW-DF2": 7.5, "RPBE": 6.2, "ωB97M-V": 7.3}, "spread_in_decades": 1.0}, {"celsius": 600, "log10_per_second": {"r²SCAN+rVV10": 9.4, "HSE06-D3(BJ)": 8.8, "rev-vdW-DF2": 9.3, "RPBE": 8.5, "ωB97M-V": 9.2}, "spread_in_decades": 0.6}]}, {"of": "Backwards from the path's end over the saddle. The molecule can desorb instead, so this doesn't rank gases by how readily they react.", "rates": [{"celsius": 25, "log10_per_second": {"r²SCAN+rVV10": 8.8, "HSE06-D3(BJ)": 9.6, "rev-vdW-DF2": 10.4, "RPBE": null, "ωB97M-V": 8.3}, "spread_in_decades": 2.1}, {"celsius": 250, "log10_per_second": {"r²SCAN+rVV10": 10.3, "HSE06-D3(BJ)": 10.8, "rev-vdW-DF2": 11.2, "RPBE": null, "ωB97M-V": 10.0}, "spread_in_decades": 1.2}, {"celsius": 600, "log10_per_second": {"r²SCAN+rVV10": 11.1, "HSE06-D3(BJ)": 11.4, "rev-vdW-DF2": 11.6, "RPBE": null, "ωB97M-V": 10.9}, "spread_in_decades": 0.7}]}]}, "notes": ["A separate search over sites and conformers found no product of this equation alone that lies more than 0.05 eV below this path's."], "states": {"about": "All of these are r²SCAN+rVV10's, unless a key names another method. An atom's number is its place in the cell, and a bonded neighbour is any atom within about 1.3 times the sum of the covalent radii, which at a saddle can be a mere contact. Energies count from the surface before the step, with any arriving gas far away. An imaginary wavenumber is from DFT's curvature along a direction that the optimiser's model gave, so its size is a lower limit. Stiff vibrations are the harmonic ones above 1300 cm⁻¹, of the atoms around the reacting bonds alone. A slab's gap and edges are those of the whole thin slab at its k-points, surface states and underside included, so they aren't the material's own. Those points omit Γ, so they can overstate even the slab's gap, and serve only to compare states. Where a molecule has no bound empty level, its LUMO is a state of its box. The dipole is the whole cell's, and is positive where its positive end is on top.", "in_order": [{"state": "the surface before the step", "is": "a minimum", "lengths_Å": {"O61–Ga49": 1.81}, "stiff_vibrations_per_cm": [2224, 2226, 3815], "bonded_neighbours_Å": {"Ga49": "O61 1.81, As59 2.44, As55 2.44, As43 2.45", "O61": "H62 0.96, Ga49 1.81"}, "bader_charges_e": {"Ga49": 1.15, "O61": -1.23}, "gap_eV": {"r²SCAN+rVV10": 2.64, "HSE06-D3(BJ)": 3.11}, "band_edges_from_the_vacuum_eV": {"r²SCAN+rVV10": {"highest_filled": -5.56, "lowest_empty": -2.92}, "HSE06-D3(BJ)": {"highest_filled": -5.82, "lowest_empty": -2.71}}, "dipole_e_Å": 0.0}, {"state": "the first arriving gas", "is": "a molecule of HF", "lengths_Å": {"F97–H98": 0.92}, "stiff_vibrations_per_cm": [4095], "bonded_neighbours_Å": {"F97": "H98 0.92", "H98": "F97 0.92"}, "bader_charges_e": {"F97": -0.72, "H98": 0.72}, "homo_lumo_gap_eV": {"r²SCAN+rVV10": 9.73, "HSE06-D3(BJ)": 10.74}}, {"state": "the second arriving gas", "is": "a molecule of HF", "lengths_Å": {"F99–H100": 0.92}, "stiff_vibrations_per_cm": [4095], "bonded_neighbours_Å": {"F99": "H100 0.92", "H100": "F99 0.92"}, "bader_charges_e": {"F99": -0.72, "H100": 0.72}, "homo_lumo_gap_eV": {"r²SCAN+rVV10": 9.73, "HSE06-D3(BJ)": 10.74}}, {"state": "the adsorbed complex", "is": "a minimum off the path, the lowest that was found with the gas whole, which may lie at another site", "energy_eV": -1.86, "lengths_Å": {"F99–H98": 3.61, "F97–H98": 1.01, "F99–H100": 1.01, "H98–O69": 1.38, "H100–O61": 1.39}, "stiff_vibrations_per_cm": [2233, 2243, 2320, 2381, 3625], "bonded_neighbours_Å": {"O61": "H62 0.97, Ga49 1.85", "O69": "H70 0.98, Ga53 1.83", "F97": "H98 1.01", "H98": "F97 1.01", "F99": "H100 1.01", "H100": "F99 1.01"}, "bader_charges_e": {"O61": -1.27, "O69": -1.29, "F97": -0.8, "H98": 0.72, "F99": -0.79, "H100": 0.73, "sum over the atoms from the gas": -0.14}, "gap_eV": {"r²SCAN+rVV10": 2.64, "HSE06-D3(BJ)": 3.11}, "dipole_e_Å": -0.33}, {"state": "the path's start", "is": "a minimum", "energy_eV": -1.48, "lengths_Å": {"Ga49–F97": 4.31, "F99–H98": 1.46, "O61–H100": 1.26, "F97–H98": 0.97, "F99–H100": 1.07, "O61–Ga49": 1.86}}, {"state": "the saddle", "is": "a saddle", "energy_eV": -1.39, "lengths_Å": {"Ga49–F97": 3.08, "F99–H98": 1.25, "O61–H100": 1.06, "F97–H98": 1.05, "F99–H100": 1.32, "O61–Ga49": 1.91}, "angles_deg": {"H98–F97–Ga49": 93, "O61–Ga49–F97": 65, "F97–H98–F99": 168, "H100–F99–H98": 84, "F99–H100–O61": 173, "Ga49–O61–H100": 124}, "imaginary_wavenumber_per_cm": 36, "stiff_vibrations_per_cm": [1691, 1725, 2223, 2233, 2324, 3072], "bonded_neighbours_Å": {"Ga49": "O61 1.91, As55 2.42, As59 2.45, As43 2.46", "O61": "H62 1.00, H100 1.06, Ga49 1.91", "F97": "H98 1.05", "H98": "F97 1.05, F99 1.25", "F99": "H98 1.25", "H100": "O61 1.06"}, "bader_charges_e": {"Ga49": 1.11, "O61": -1.3, "F97": -0.81, "H98": 0.73, "F99": -0.78, "H100": 0.68}, "gap_eV": {"r²SCAN+rVV10": 2.58, "HSE06-D3(BJ)": 3.05}, "dipole_e_Å": -0.19}, {"state": "the path's end", "is": "a minimum", "energy_eV": -1.67, "lengths_Å": {"Ga49–F97": 1.96, "F99–H98": 0.98, "O61–H100": 0.98, "F97–H98": 1.41, "F99–H100": 1.73, "O61–Ga49": 2.03}, "stiff_vibrations_per_cm": [1699, 2219, 2222, 2637, 2872, 3519], "bonded_neighbours_Å": {"Ga49": "F97 1.96, O61 2.03, As43 2.48, As59 2.50, As55 2.53", "O61": "H100 0.98, H62 1.02, Ga49 2.03", "F97": "Ga49 1.96", "H98": "F99 0.98", "F99": "H98 0.98", "H100": "O61 0.98"}, "bader_charges_e": {"Ga49": 1.3, "O61": -1.28, "F97": -0.8, "H98": 0.74, "F99": -0.78, "H100": 0.64}, "gap_eV": {"r²SCAN+rVV10": 2.56, "HSE06-D3(BJ)": 3.04}, "dipole_e_Å": -0.01}, {"state": "the surface after the step", "is": "a minimum", "lengths_Å": {"Ga49–F97": 1.79}, "stiff_vibrations_per_cm": [2228, 2229], "bonded_neighbours_Å": {"Ga49": "F97 1.79, As59 2.43, As55 2.44, As43 2.44", "F97": "Ga49 1.79"}, "bader_charges_e": {"Ga49": 1.16, "F97": -0.76}, "gap_eV": {"r²SCAN+rVV10": 2.65, "HSE06-D3(BJ)": 3.12}, "band_edges_from_the_vacuum_eV": {"r²SCAN+rVV10": {"highest_filled": -5.6, "lowest_empty": -2.95}, "HSE06-D3(BJ)": {"highest_filled": -5.86, "lowest_empty": -2.74}}, "dipole_e_Å": -0.03}, {"state": "the first leaving gas", "is": "a molecule of HF", "lengths_Å": {"F99–H98": 0.92}, "stiff_vibrations_per_cm": [4091], "bonded_neighbours_Å": {"H98": "F99 0.92", "F99": "H98 0.92"}, "bader_charges_e": {"H98": 0.72, "F99": -0.72}, "homo_lumo_gap_eV": {"r²SCAN+rVV10": 9.74, "HSE06-D3(BJ)": 10.74}}, {"state": "the second leaving gas", "is": "a molecule of H₂O", "lengths_Å": {"O61–H100": 0.96}, "stiff_vibrations_per_cm": [1642, 3810, 3913], "bonded_neighbours_Å": {"O61": "H100 0.96, H62 0.96", "H100": "O61 0.96"}, "bader_charges_e": {"O61": -1.14, "H100": 0.57}, "homo_lumo_gap_eV": {"r²SCAN+rVV10": 7.22, "HSE06-D3(BJ)": 7.97}}]}, "structures": {"about": "Positions in Å of the reacting groups and the atoms that hold them, with the vacuum along +z. The minima and saddles are r²SCAN+rVV10's. The slab is periodic in its plane, so two bonded atoms may be printed a cell apart.", "the path's start": "As43 4.00 9.88 14.01; Ga49 4.11 11.33 15.98; As55 6.02 12.80 15.84; As59 2.01 12.58 16.00; O61 4.56 10.27 17.44; H62 5.52 10.25 17.63; F97 1.47 10.77 19.34; H98 2.14 10.08 19.21; F99 3.12 9.07 18.84; H100 3.81 9.60 18.22", "the saddle": "As43 4.00 9.87 14.06; Ga49 4.12 11.33 16.03; As55 6.03 12.82 15.82; As59 2.01 12.57 16.03; O61 4.88 10.41 17.54; H62 5.87 10.38 17.58; F97 2.08 9.90 17.85; H98 2.80 9.22 18.21; F99 3.79 8.50 18.45; H100 4.46 9.53 17.96", "the path's end": "As43 4.01 9.88 14.08; Ga49 3.99 11.15 16.21; As55 5.93 12.73 15.86; As59 2.04 12.68 15.97; O61 5.16 10.47 17.73; H62 6.18 10.40 17.67; F97 2.73 9.97 17.13; H98 3.20 9.02 18.06; F99 3.71 8.46 18.68; H100 4.83 9.70 18.24"}, "run_times": ["search for the step's paths with the learned potential PET-MAD and D3(BJ) (100 atoms): 1,288 s on 16 vCPUs (AMD EPYC).", "starts for a second search with the learned potential PET-MAD and D3(BJ) (100 atoms): 212 s on 8 vCPUs (Intel Xeon).", "searches for saddles and their ends with a learned potential, and not DFT (100 atoms): 68 s on one shared H100.", "single points on a second search's paths with the learned potential PET-MAD and D3(BJ) (100 atoms): 173 s on 4 vCPUs (AMD EPYC).", "r²SCAN+rVV10 relaxation, with the learned potential PET-MAD choosing the steps, 11 runs (95 to 100 atoms): 77 to 385 s each on 16 vCPUs (AMD EPYC, AMD EPYC 9755, Intel Xeon, Intel Xeon 6975P-C, Intel Xeon Platinum 8488C).", "r²SCAN+rVV10 single point, with a search for lower electronic states, 14 runs (95 to 100 atoms): 151 to 522 s each on 16 vCPUs (AMD EPYC, AMD EPYC 9755, Intel Xeon, Intel Xeon 6975P-C).", "r²SCAN+rVV10 relaxation of a molecule in the DFT code, with the learned potential PET-MAD choosing the steps, 3 runs (2 to 3 atoms): 11 to 29 s each on 8 vCPUs (AMD EPYC).", "r²SCAN+rVV10 single point of a molecule in the DFT code, with a search for lower electronic states, 3 runs (2 to 3 atoms): 17 to 50 s each on 8 vCPUs (AMD EPYC, Intel Xeon).", "r²SCAN+rVV10 search for saddles and their ends in the DFT code, with the learned potential PET-MAD choosing the steps (100 atoms): 1,667 s on 16 vCPUs (Intel Xeon).", "search for the lowest product with the learned potential PET-MAD and D3(BJ), 2 runs (98 to 100 atoms): 184 to 217 s each on 16 vCPUs (AMD EPYC).", "first guesses at the step's saddles with the learned potential PET-MAD and D3(BJ) (98 atoms): 439 s on 16 vCPUs (AMD EPYC).", "relaxations with a learned potential, and not DFT (95 atoms): 15 s on one shared H100.", "checks of the proposed structures with the learned potential PET-MAD and D3(BJ) (98 atoms): 22 s on 8 vCPUs (Intel Xeon).", "relaxations with the learned potential PET-MAD and D3(BJ) (95 atoms): 32 s on 8 vCPUs (Intel Xeon).", "rev-vdW-DF2 single point of a molecule in the DFT code, with a search for lower electronic states, 3 runs (2 to 3 atoms): 9 to 30 s each on 8 vCPUs (AMD EPYC).", "RPBE single point of a molecule in the DFT code, with a search for lower electronic states, 3 runs (2 to 3 atoms): 6 to 17 s each on 8 vCPUs (AMD EPYC).", "HSE06-D3(BJ) single point of a molecule in the DFT code, with a search for lower electronic states, 3 runs (2 to 3 atoms): 12 to 22 s each on 8 vCPUs (AMD EPYC).", "ωB97M-V single point of a molecule in the DFT code, with a search for lower electronic states, 3 runs (2 to 3 atoms): 30 to 57 s each on 8 vCPUs (AMD EPYC).", "rev-vdW-DF2 single point, with a search for lower electronic states (96 atoms): 161 s on 16 vCPUs (Intel Xeon).", "RPBE single point, with a search for lower electronic states (96 atoms): 121 s on 16 vCPUs (AMD EPYC).", "HSE06-D3(BJ) single point, with a search for lower electronic states (96 atoms): 2,691 s on 16 vCPUs (Intel Xeon).", "a run of the DFT code that needed more memory (96 atoms): 2,822 s on 16 vCPUs (Intel Xeon).", "ωB97M-V single point, with a search for lower electronic states (96 atoms): 85 s on one H100.", "rev-vdW-DF2 single points on 4 structures in the DFT code, with a search for lower electronic states (100 atoms): 1,082 s on 16 vCPUs (AMD EPYC 9755).", "RPBE single points on 4 structures in the DFT code, with a search for lower electronic states (100 atoms): 913 s on 16 vCPUs (AMD EPYC 9755).", "HSE06-D3(BJ) single points on 4 structures in the DFT code, with a search for lower electronic states (100 atoms): 121 s on one H100.", "ωB97M-V single points on 4 structures in the DFT code, with a search for lower electronic states (100 atoms): 368 s on one H100.", "r²SCAN+rVV10 force constants by finite differences in the DFT code, 5 runs (95 to 100 atoms): 1,462 to 3,198 s each on 16 vCPUs (Intel Xeon, Intel Xeon 6975P-C).", "r²SCAN+rVV10 force constants by finite differences in the DFT code, 3 runs (2 to 3 atoms): 25 to 74 s each on 8 vCPUs (AMD EPYC)."]}